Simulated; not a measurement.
{"formula": "Cs3KMn2Br9", "space_group": "P-3m1", "property": "plasma frequency and Fermi velocity", "method": {"name": "r²SCAN+U+rVV10 (U = 1.7 eV on Mn)", "program": "The DFT code and BoltzTraP2 26.3.1", "known_error": "In our tests on 28 metals, its plasma frequencies missed the measured ones by 13% in the median and were mostly too high, most of all in the magnets Fe and FeSn, at 1.7 and 2.6 times the measured."}, "notes": ["BoltzTraP2 interpolated the bands from 131 irreducible k-points. The sums over the Fermi surface are at 300 K, without spin–orbit coupling. The plasma frequency is Drude's, unscreened. All electrons are taken to have one mean free path λ, which isn't calculated. Correlations that make electrons heavier are left out.", "These figures depend on the U, and this method can leave a real Mott insulator metallic.", "These are the figures of the magnetic order that is given, and can change much with that order.", "The remaining notes are on the crystal's structure and ground state.", "r²SCAN+U+rVV10 can choose the wrong magnetic order, or give one to a crystal that really has none."], "caution": "The crystal's structure or ground state is in some doubt; see the notes after the results.", "values": {"plasma_frequency_eV": 0.69, "rms_fermi_velocity_1e5_m_per_s": 2.01, "resistivity_times_mean_free_path_1e-16_ohm_m2": 222, "lowest_plasma_frequency_eV": 0.36, "highest_plasma_frequency_eV": 0.81, "resistivity_times_mean_free_path_along_best_axis_1e-16_ohm_m2": 170, "resistivity_times_mean_free_path_along_worst_axis_1e-16_ohm_m2": 573, "spin_polarisation_of_current_percent": 100}, "structure": {"cell": {"a": 7.716, "c": 9.794}, "sites": [["Cs", "1a", 0, 0, 0], ["Cs", "2d", "1/3", "2/3", 0.3328], ["K", "1b", 0, 0, 0.5], ["Mn", "2d", "1/3", "2/3", 0.8424], ["Br", "3e", 0.5, 0, 0], ["Br", "6i", 0.1755, 0.8245, 0.6961]], "relaxed_in": "r²SCAN+U+rVV10 (U = 1.7 eV on Mn)", "starting_structure": "a calculated one from the Alexandria database"}, "ground_state": {"method": "r²SCAN+U+rVV10", "program": "dft", "energy_above_hull_meV_per_atom": 43, "magnetic_order": "ferromagnetic", "kind_of_order_is_decided_in_this_method": false}, "notes_on_the_results": {"notes": ["The plasma frequency is 0.81 eV in the ab plane and 0.36 along c, with a root mean square of 0.69.", "The resistivity times λ is 170 × 10⁻¹⁶ Ω m² in the ab plane and 573 along c, with a harmonic mean of 222.", "The mean plasma frequency is 0.69 eV for the majority spin and 0.00 eV for the minority spin, which add in squares. In these sums the two spins have 0.15 and 0.00 states per eV and atom. With one relaxation time, the current's spin polarisation is 100%, in favour of the majority spin.", "The remaining notes are on the crystal's structure and ground state.", "The magnetic order is undecided, since the lowest states are too close to rank with confidence.", "The ground state's Fermi level lies about 0.2 eV below a gap of about 3.1 eV, with 1 hole between them for every 15 atoms.", "The crystal comes out as a metal with its U, which suits insulators: a U favours moments, and an order of charges or orbitals that would open a gap can be missed."]}, "run_times": {"this_property": ["r²SCAN+U+rVV10 single point with band energies, 5 runs (15 atoms, 288 k-points, spin-polarised): from 28 s (bands at 24 k-points) to 3.5 min (bands at 320 k-points) on 16 vCPUs (Intel Xeon), summing to 9.4 min.", "BoltzTraP2, band interpolation and Boltzmann transport, 3 runs (15 atoms): from 2 s (6 bands, 24 irreducible k-points) to 3 s (6 bands, 131 irreducible k-points) on 4 vCPUs (AMD EPYC), summing to 7 s.", "Together these used 2.5 vCPU-hours."]}}